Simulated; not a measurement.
{"formula": "AgGa5Se4S4", "space_group": "P-42m", "property": "Seebeck coefficient against doping and temperature", "of": {"carriers": "holes"}, "method": {"name": "Boltzmann equation at a constant relaxation time, on r²SCAN's bands with spin–orbit coupling", "program": "The DFT code and BoltzTraP2 26.3.1", "known_error": "In our tests on 18 doped crystals with gaps under 1 eV in r²SCAN, it missed 76 measured coefficients by 24 μV/K in the median, and nine in ten by under 100. Our checks add no k-points between the lines that a note describes, so a value can occasionally be off by several times what they show, above all where many bands cross near an edge, as in a supercell."}, "notes": ["Each mass is that of one parabolic band with as many holes and the same conductivity or Seebeck coefficient. Those are of the holes alone, and count the undoped crystal's own among them.", "While one sign of carrier conducts, the coefficient depends on how the relaxation time changes with energy, and not on its length. The second set of values has scattering in proportion to the density of states, which in doped crystals missed measurements by more, nearly always falling short, and sometimes had the wrong sign.", "The highest power factor is sought among the dopings of 10¹⁷ to 10²¹ per cm³ that give the coefficient the carriers' own sign, and leave the Fermi level within 0.5 eV of the gap.", "Doping only moves the Fermi level in the static crystal's bands, which is crude at 10²¹ per cm³. Phonon drag and polarons are left out, and whether the crystal can be so doped or so heated isn't calculated.", "The remaining notes are on the crystal's structure and ground state.", "r²SCAN puts Cu's and Ag's filled d levels too high, so such a compound's gap is typically 0.6 to 1.1 eV too narrow, and can close."], "caution": "Some of these results are doubtful; see the notes after them.", "structure": {"cell": {"a": 5.365, "c": 11.431}, "sites": [["Ag", "1a", 0, 0, 0], ["Ga", "1b", 0.5, 0.5, 0.5], ["Ga", "4m", 0, 0.5, 0.2694], ["Se", "4n", 0.2672, 0.2672, 0.146], ["S", "4n", 0.243, 0.243, 0.606]], "relaxed_in": "r²SCAN", "starting_structure": "a calculated one, made by putting other elements into a structure from the Materials Project or the Crystallography Open Database and relaxing it with the learned potential PET-OMat"}, "values": {"net_doping_per_cm3": [1e+18, 1e+19, 1e+20, 1e+21], "seebeck_coefficient_microvolt_per_K": {"300 K": [626, 428, 230, 54], "600 K": [686, 488, 290, 100], "900 K": [508, 522, 326, 133]}, "seebeck_coefficient_with_scattering_by_density_of_states_microvolt_per_K": {"300 K": [616, 419, 225, 46], "600 K": [667, 478, 279, 82], "900 K": [-384, 450, 310, 114]}, "seebeck_coefficient_by_axis_microvolt_per_K": {"a": {"300 K": [627, 428, 231, 54], "600 K": [687, 488, 290, 100], "900 K": [565, 523, 326, 133]}, "c": {"300 K": [null, null, 111, null], "600 K": [552, 382, 186, 111], "900 K": [-689, null, 263, 163]}}, "conductivity_over_relaxation_time_1e18_per_ohm_m_s": {"300 K": [0.029, 0.29, 2.9, 29], "600 K": [0.029, 0.29, 2.9, 28], "900 K": [0.034, 0.28, 2.8, 27]}, "conductivity_over_relaxation_time_by_axis_1e18_per_ohm_m_s": {"a": {"300 K": [0.044, 0.44, 4.4, 43], "600 K": [0.043, 0.43, 4.3, 42], "900 K": [0.049, 0.42, 4.2, 40]}, "c": {"300 K": [null, null, 0.042, null], "600 K": [0.00024, 0.0023, 0.019, 0.069], "900 K": [0.0047, 0.002, 0.014, 0.087]}}, "undoped_seebeck_coefficient_microvolt_per_K": {"600 K": -440, "900 K": -290}, "undoped_seebeck_coefficient_with_scattering_by_density_of_states_microvolt_per_K": {"600 K": -759, "900 K": -498}, "undoped_seebeck_coefficient_by_axis_microvolt_per_K": {"a": {"600 K": -310, "900 K": -191}, "c": {"600 K": -835, "900 K": -601}}, "undoped_conductivity_over_relaxation_time_1e18_per_ohm_m_s": {"600 K": 0.00084, "900 K": 0.029}, "undoped_conductivity_over_relaxation_time_by_axis_1e18_per_ohm_m_s": {"a": {"600 K": 0.00095, "900 K": 0.033}, "c": {"600 K": 0.00062, "900 K": 0.021}}, "undoped_carriers_of_each_sign_per_cm3": {"600 K": 5900000000000000.0, "900 K": 2.3e+17}, "fermi_level_below_the_valence_band_top_eV": {"300 K": [-0.13, -0.07, 0.0, 0.14], "600 K": [-0.3, -0.18, -0.05, 0.13], "900 K": [-0.48, -0.31, -0.12, 0.11]}, "conductivity_mass_in_electron_masses": {"300 K": [0.96, 0.96, 0.96, 0.99], "600 K": [0.98, 0.98, 0.98, 1.0], "900 K": [1.0, 1.0, 1.0, 1.1]}, "seebeck_mass_in_electron_masses": {"300 K": [2.8, 2.8, 2.7, 1.8], "600 K": [2.2, 2.2, 2.2, 1.8], "900 K": [2.0, 2.0, 1.9, 1.7]}, "highest_power_factor_over_relaxation_time_1e10_W_per_m_K2_s": {"300 K": 17, "600 K": 34, "900 K": 50}, "doping_at_that_power_factor_per_cm3": {"300 K": 2e+20, "600 K": 4e+20, "900 K": 6e+20}, "seebeck_coefficient_at_that_power_factor_microvolt_per_K": {"300 K": 168, "600 K": 169, "900 K": 170}, "gap_of_these_bands_eV": 0.94}, "ground_state": {"method": "r²SCAN", "program": "dft", "energy_above_hull_meV_per_atom": 13, "magnetic_order": "none"}, "notes_on_the_results": {"notes": ["The undoped crystal's own electrons and holes change the coefficient by 10 μV/K or more up to 10¹⁸ per cm³ at 900 K, and the second set's often at heavier doping and lower temperature too. Those values hang on the gap, and on giving electrons and holes the same relaxation time. r²SCAN usually makes a gap too narrow. HSE06 gives these bands a gap of 1.49 eV.", "The bands have a gap of 0.94 eV, against a gap of 0.94 eV without spin–orbit coupling.", "Within 0.3 eV of their top, the valence bands have maxima at A (one valley, shared by 2 bands). Valleys with a barrier of under 15 meV between them count as one. Where two bands cross, the interpolation can make the crossing look like a valley.", "The sums count the calculated bands' states within 1.2 eV of the band edges, with BoltzTraP2's limit on the Fermi function's argument (fd._FD_XMAX) set to 60. For the second set, our script finds the mean squared velocity at each energy in bins of 0.005 meV, on up to eight randomly shifted k-meshes.", "BoltzTraP2 interpolated the bands from 652 k-points that symmetry leaves distinct, and misses further points near the edges by about 1 meV. The crystal's lattice planes lie up to 11.4 Å apart, so each k-point near a band edge was put on a line of 16 across the zone, at right angles to those planes. As a check, the sums were repeated with lines of half as many, and with a Fourier series that is smoother from one line to the next, each time with other random shifts. That changes the given tables of Seebeck coefficients and conductivities by 5% or less, with a coefficient's size taken as at least 86 μV/K and at most 500. Any that it changes by over 5%, or doesn't give, is null, as is an axis's coefficient wherever its conductivity is. So is any mass or power factor that rests on one, or itself changes by over 10%, or whose best doping isn't settled.", "The undoped values hang on the gap, and the coefficient above all on the assumption that electrons and holes have the same relaxation time. At 600 K they hold only for a perfect crystal, since a real one's defects can outnumber so few carriers. At 300 K so few carriers cross the gap that they aren't given.", "The values without an axis are for grains of all orientations side by side. It can conduct under 5% as well along c as it does at best, so the coefficient there is of little use, and a few carriers of the other sign can set it."]}, "run_times": {"this_property": ["r²SCAN+SOC single point with band energies, 3 runs (14 atoms, 64 k-points): from 34 s (bands at 24 k-points) to 2.2 min (bands at 160 k-points) on 16 vCPUs (Intel Xeon), summing to 4.8 min.", "r²SCAN+SOC single point with band energies, 2 runs (14 atoms, 64 k-points): 3.4 min (bands at 204 k-points) and 6.6 min (bands at 203 k-points) on 16 vCPUs (Intel Xeon).", "BoltzTraP2, band interpolation and Boltzmann transport, 3 runs (14 atoms, 12 bands): from 15 s (343 irreducible k-points) to 19 s (652 irreducible k-points) on 4 vCPUs (AMD EPYC), summing to 52 s.", "BoltzTraP2, band interpolation and search for valleys (14 atoms, 12 bands, 251 irreducible k-points): 2 s on 4 vCPUs (Intel Xeon).", "Together these used 4.0 vCPU-hours."]}}